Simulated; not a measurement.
{"formula": "Li5NiSi2O8", "space_group": "C2", "property": "band gap", "method": {"name": "HSE06, without phonons or spin–orbit coupling", "program": "dft", "known_error": "In our tests on 44 magnetic insulators of 3d metals, HSE06 missed the measured gap, mostly an edge of absorption, by 0.7 eV on average, and was usually too wide."}, "notes": ["The least direct gap is taken within one spin.", "HSE06's band edges were sought on its k-mesh, at points where the ground state's bands lie at or near their edges, and where its own levels pointed to a narrower gap. So a place that symmetry doesn't fix is usually taken from those bands, and is only rough.", "Excitations within a partly filled d shell can absorb light far below this gap.", "Coordinates of k are in the reciprocal axes of the conventional cell.", "The remaining notes are on the crystal's structure and ground state.", "r²SCAN+U can choose the wrong magnetic order, or give one to a crystal that really has none."], "caution": "The crystal's structure or ground state is in some doubt; see the notes after the results.", "values": {"band_gap_eV": 2.62, "gap_type": "indirect", "valence_top_at": "near k = (0.83, 0, −0.4)", "conduction_bottom_at": "Γ", "least_direct_gap_eV": 2.67, "least_direct_gap_at": "Γ", "sizes_of_the_largest_moments_within_atomic_spheres_μB": {"Ni": 2.02, "O": 0.18}}, "structure": {"cell": {"a": 7.23, "b": 7.32, "c": 6.223, "beta": 90.41}, "sites": [["Li", "2a", 0, 0, 0], ["Li", "2a", 0, 0.3514, 0], ["Li", "2b", 0, 0.3628, 0.5], ["Li", "4c", 0.1889, 0.6522, 0.7612], ["Ni", "2b", 0, 0.9917, 0.5], ["Si", "4c", 0.1762, 0.6629, 0.246], ["O", "4c", 0.0292, 0.4992, 0.2511], ["O", "4c", 0.0445, 0.8525, 0.2619], ["O", "4c", 0.1923, 0.1617, 0.5323], ["O", "4c", 0.1985, 0.1718, 0.9643]], "relaxed_in": "r²SCAN+U (U = 2.4 eV on Ni)", "starting_structure": "a calculated one from the Alexandria database"}, "ground_state": {"method": "r²SCAN+U", "program": "dft", "energy_above_hull_meV_per_atom": 65, "band_gap_eV": 1.42, "magnetic_order": "ferromagnetic", "kind_of_order_is_decided_in_this_method": false}, "notes_on_the_results": {"notes": ["Both edges belong to the minority spin.", "The remaining notes are on the crystal's structure and ground state.", "The magnetic order is undecided, since the lowest states are too close to rank with confidence."]}, "run_times": {"this_property": ["HSE06 single point with band energies (16 atoms, 45 k-points, bands at 7 k-points, spin-polarised): 69 s on 16 vCPUs (Intel Xeon)."]}}